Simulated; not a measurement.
{"property": "binding energies and charge levels of a defect pair", "host": "wurtzite GaN", "formula": "GaN", "space_group": "P6_3mc", "defect": "Mg on a site of Ga next to P on a site of N", "symbol": "Mg_Ga–P_N", "method": "The defects' values and the gaps are calculated by DFT, and not measured. The main ones are the hybrid HSE06's, with r²SCAN's beside them where those were obtained. The program is the DFT code, a plane-wave PAW code, at 420 eV, with one mean-value k-point in each supercell. In every functional the cell is held at r²SCAN's lattice, and the host's sites and the distances between them are r²SCAN's. At each charge r²SCAN relaxed many starts in the small cell (sites, bonds made or broken, spins and random moves), and the best of those in the main cell. HSE06 then relaxed the best few at the charges that might be stable, with further starts where a carrier might settle on one atom. Charged cells have Kumagai and Oba's correction (Phys. Rev. B 89, 195205), by our own code, with the static permittivity. Band edges are the perfect crystal's in the same functional, a hybrid's from a coarse mesh plus r²SCAN's change to a fine one, and they aren't shifted to the measured gap. As a check of the size, r²SCAN's lowest structures were relaxed again in the large cell. There is no spin–orbit coupling, dispersion term or vibrational energy. Each run's spin is collinear and fixed. Open shells with no net spin were tried only on dangling bonds in a covalent crystal, or where some moments had turned over by themselves. Holes on separate anions were mostly tried only with parallel spins, so their net spin is undecided.", "known_error": "Against 60 measured levels of pairs, most of them in Si and none a deep one in an oxide, this method's HSE06 missed by 0.09 eV on average and by at most 0.42, so close levels or spins may be in the wrong order, and 14 of the 60 came out metastable or at or beyond a band's edge. Against 18 measured binding energies HSE06 missed by 0.21 eV on average and by at most 0.74, nearly always binding too strongly. Other functionals' values weren't checked against measurements. Levels in wide-gap oxides and nitrides are probably less sure, since they move with the share of exact exchange. The large cell moved about 95% of r²SCAN's levels and bindings by 0.09 eV or less, though it tends to move a layered host's further. Searching 61 defects again, with three times the random moves, found a lower state in HSE06 for 5 of them, by 0.2 to 0.5 eV, and at 7 of 183 stable charges.", "definitions": "The two parts are nearest neighbours of their kinds of site, and an interstitial lies beside its partner or on an atom beside it. A binding energy is the separate parts' energy less the pair's, so it's positive where they attract. At a fixed charge the parts share it in the cheapest way that their counted states allow, which may leave a hole (h⁺) or an electron (e⁻) to the crystal. At a given Fermi level each has its own stable charge, and electrons come and go at that level. A neutral defect is the lowest of its neutral state and its charged ones with their carriers given to the crystal, at the band's edge or self-trapped. Each charge has the lowest sites, shape and spin that were found for it, so a level may join states on unlike sites. Levels are thermodynamic. Stable charges, structures and unlabelled values are HSE06's. A level at or just beyond an edge is of a localised state, and may lie inside the real gap, above all where HSE06's is too narrow. Another functional's values are for the same charges, from its own valence band, and may lie outside its own gap. They're left out where no such state was obtained in it, or its lowest isn't counted. A state isn't counted if a carrier has over 30% of its weight spread on the far half of the atoms, so shallow, hydrogen-like levels are missing, and such a donor or acceptor shows as charged across the gap. Nor is one in which the host breaks down at an extreme charge, by joining its anions with more holes than the parts bring or by further atoms leaving their sites, though most that have a milder charge's shape do count, as do most pairs with v_O at +2. Such states weren't searched in full. A state's energy is its cell's less the perfect cell's, with its electrons exchanged at the valence band's top and no reservoir for its atoms. Its nearest atoms are in Å from its middle. An atom's moment is the spin in its share of the cell, which can be a neighbour's dangling bond's. A small v is a vacancy.", "notes_with_values_in_HSE06_unless_they_name_another_method": ["Some of these results are doubtful; see the notes after them."], "band_gap_eV": {"HSE06": 3.2, "r2SCAN": 2.35}, "binding_energies": {"at_fixed_charge": [{"reaction": "Mg_Ga(0) + P_N(+1) + 4 h⁺ → Mg_Ga–P_N(+5)", "binding_eV": {"HSE06": 3.76}}, {"reaction": "Mg_Ga(-1) + P_N(+1) → Mg_Ga–P_N(0)", "binding_eV": {"HSE06": 0.65, "r2SCAN": 0.45, "r2SCAN_in_the_large_cell": 0.43}}, {"reaction": "Mg_Ga(-1) + P_N(0) → Mg_Ga–P_N(-1)", "binding_eV": {"HSE06": -0.26, "r2SCAN": -0.29, "r2SCAN_in_the_large_cell": -0.28}}], "by_fermi_level_in_HSE06": [{"fermi_level": "the valence band's top", "reaction": "Mg_Ga(0) + P_N(+1) → Mg_Ga–P_N(+5) + 4 e⁻", "binding_eV": {"HSE06": 3.76}}, {"fermi_level": "mid-gap", "reaction": "Mg_Ga(-1) + P_N(0) → Mg_Ga–P_N(-1)", "binding_eV": {"HSE06": -0.26}}, {"fermi_level": "the conduction band's bottom", "reaction": "Mg_Ga(-1) + P_N(0) → Mg_Ga–P_N(-1)", "binding_eV": {"HSE06": -0.26}}], "between_neutral_defects_in_HSE06": {"binding_eV": {"HSE06": 0.68}, "with_their_carriers_in_the_crystal": []}, "further_apart_in_r2SCAN": {"charge": -1, "about": "Some pairings beyond nearest neighbours, on the nearest pair's kinds of site, each relaxed once at its spin, with no search. A negative energy means that it's bound more strongly.", "pairings": [{"sites_apart_Å": 3.23, "energy_above_the_nearest_pair_eV": {"r2SCAN": -0.5}}, {"sites_apart_Å": 3.73, "energy_above_the_nearest_pair_eV": {"r2SCAN": -0.36}}, {"sites_apart_Å": 3.74, "energy_above_the_nearest_pair_eV": {"r2SCAN": -0.33}}, {"sites_apart_Å": 4.54, "energy_above_the_nearest_pair_eV": {"r2SCAN": -0.28}}]}}, "stable_charges_in_HSE06": [5, 0, -1], "charge_transition_levels": [{"transition": "(+5/0)", "above_valence_band_eV": {"HSE06": 0.65, "r2SCAN": 0.01, "r2SCAN_in_the_large_cell": 0.02}, "below_conduction_band_in_HSE06_eV": 2.55}, {"transition": "(0/-1)", "above_valence_band_eV": {"HSE06": 1.07, "r2SCAN": 0.66, "r2SCAN_in_the_large_cell": 0.64}, "below_conduction_band_in_HSE06_eV": 2.13}], "levels_of_metastable_charges_between": [{"transition": "(+5/+4)", "above_valence_band_eV": {"HSE06": 1.75, "r2SCAN": 1.11}, "below_conduction_band_in_HSE06_eV": 1.44}, {"transition": "(+2/+1)", "above_valence_band_eV": {"HSE06": 0.46, "r2SCAN": -0.47}, "below_conduction_band_in_HSE06_eV": 2.74}, {"transition": "(+1/0)", "above_valence_band_eV": {"HSE06": 0.15, "r2SCAN": -0.05}, "below_conduction_band_in_HSE06_eV": 3.05}], "parts_alone": {"Mg_Ga": {"stable_charges_in_HSE06": [0, -1], "charge_transition_levels": [{"transition": "(0/-1)", "above_valence_band_eV": {"HSE06": 0.13}, "below_conduction_band_in_HSE06_eV": 3.07}]}, "P_N": {"stable_charges_in_HSE06": [1, 0], "charge_transition_levels": [{"transition": "(+1/0)", "above_valence_band_eV": {"HSE06": 0.16, "r2SCAN": -0.08, "r2SCAN_in_the_large_cell": -0.07}, "below_conduction_band_in_HSE06_eV": 3.04}]}}, "states": [{"method": "HSE06", "charge": 6, "stable_for_fermi_levels_eV": null, "net_spin_μB": 1, "structure": "One P lies between the sites, with 4 N at 1.65 to 1.68 Å, 1 Mg at 2.53 Å and 3 Ga at 2.60 to 2.67 Å. One Mg lies between the sites, with 4 N at 2.18 to 2.20 Å, 1 P at 2.53 Å and 4 Ga at 2.57 to 2.61 Å. A 4-fold site of Ga is empty, 1.01 Å from the P and 1.72 Å from the Mg. A 4-fold site of N is empty, 2.97 Å from the P and 1.56 Å from the Mg. The two empty sites are 1.95 Å apart. Those two atoms are 2.53 Å apart. Of the host's other atoms, these have drawn apart: N–Ga from 1.95 to 2.89 Å. Its largest moments, in μB, are 0.24 on Mg, 0.15 on Ga, 0.12 on Ga and 0.12 on Ga.", "energy_eV": {"HSE06": 1487.87}, "of_which_Kumagai_Oba_correction_eV": 5.523}, {"method": "HSE06", "charge": 5, "stable_for_fermi_levels_eV": [0.0, 0.65], "net_spin_μB": 0, "structure": "One P lies between the sites, with 4 N at 1.64 to 1.68 Å, 1 Mg at 2.51 Å and 3 Ga at 2.59 to 2.64 Å. One Mg lies between the sites, with 4 N at 2.20 to 2.21 Å, 4 Ga at 2.50 to 2.58 Å and 1 P at 2.51 Å. A 4-fold site of Ga is empty, 1.05 Å from the P and 1.66 Å from the Mg. A 4-fold site of N is empty, 3.00 Å from the P and 1.55 Å from the Mg. The two empty sites are 1.95 Å apart. Those two atoms are 2.51 Å apart. Of the host's other atoms, these have drawn apart: N–Ga from 1.95 to 2.85 Å.", "energy_eV": {"HSE06": 1487.367}, "of_which_Kumagai_Oba_correction_eV": 3.98, "nearest_atoms": ["P 0.33 -0.19 -1.54", "Mg -0.84 0.49 0.57", "N 1.72 -0.99 -1.20", "N 0.26 1.42 -1.08", "N -1.10 -0.94 -1.08", "N 0.27 -0.16 -3.22", "Ga 1.78 -1.03 2.12", "Ga -1.38 -1.25 2.30", "Ga 0.39 1.82 2.31", "N -1.26 2.49 1.40", "N -2.79 -0.16 1.40", "Ga -1.43 2.72 -0.55", "Ga -3.08 -0.13 -0.56", "Ga 2.02 -1.16 -3.24", "Ga 0.25 1.83 -3.24", "Ga -1.46 -1.13 -3.24"]}, {"method": "HSE06", "charge": 4, "stable_for_fermi_levels_eV": null, "net_spin_μB": 1, "structure": "One P lies between the sites, with 4 N at 1.65 to 1.68 Å, 1 Mg at 2.52 Å and 3 Ga at 2.59 to 2.63 Å. One Mg lies between the sites, with 4 N at 2.24 to 2.26 Å, 5 Ga at 2.44 to 2.89 Å and 1 P at 2.52 Å. A 4-fold site of Ga is empty, 1.05 Å from the P and 1.64 Å from the Mg. A 4-fold site of N is empty, 3.00 Å from the P and 1.42 Å from the Mg. The two empty sites are 1.95 Å apart. Those two atoms are 2.52 Å apart. Of the host's other atoms, these have drawn apart: N–Ga from 1.95 to 2.85 Å. Its largest moments, in μB, are 0.25 on Ga and 0.21 on Ga.", "energy_eV": {"HSE06": 1489.12}, "of_which_Kumagai_Oba_correction_eV": 2.614}, {"method": "HSE06", "charge": 2, "stable_for_fermi_levels_eV": null, "net_spin_μB": 1, "structure": "One Mg lies 0.96 Å from a 4-fold site of Ga, with 4 N at 1.97 to 2.20 Å, 1 P at 2.45 Å and 2 Ga at 2.60 to 2.61 Å. One P lies 0.68 Å from a 4-fold site of N, with 1 N at 1.77 Å, 3 Ga at 2.22 to 2.57 Å and 1 Mg at 2.45 Å. Those two atoms are 2.45 Å apart. Of the host's other atoms, these have drawn apart: Ga–N from 1.95 to 3.09 Å. Its largest moments, in μB, are 0.48 on P.", "energy_eV": {"HSE06": 1490.006}, "of_which_Kumagai_Oba_correction_eV": 0.652}, {"method": "HSE06", "charge": 1, "stable_for_fermi_levels_eV": null, "net_spin_μB": 2, "structure": "One P lies on a 4-fold site of N, with 3 Ga at 2.27 to 2.32 Å and 1 Mg at 2.48 Å. One Mg lies 0.71 Å from a 4-fold site of Ga, with 4 N at 1.98 to 2.42 Å, 1 P at 2.48 Å and 1 Ga at 2.73 Å. Those two atoms are 2.48 Å apart. Its largest moments, in μB, are 0.80 on P, 0.18 on N and 0.13 on N.", "energy_eV": {"HSE06": 1490.461}, "of_which_Kumagai_Oba_correction_eV": 0.171}, {"method": "HSE06", "charge": 0, "stable_for_fermi_levels_eV": [0.65, 1.07], "net_spin_μB": 1, "structure": "One Mg lies 0.59 Å from a 4-fold site of Ga, with 4 N at 1.99 to 2.56 Å and 1 P at 2.49 Å. One P lies on a 4-fold site of N, with 3 Ga at 2.23 Å and 1 Mg at 2.49 Å. Those two atoms are 2.49 Å apart. Its largest moments, in μB, are 0.54 on P.", "energy_eV": {"HSE06": 1490.609}, "of_which_Kumagai_Oba_correction_eV": 0, "nearest_atoms": ["Mg 0.00 0.00 -1.24", "P 0.00 0.00 1.24", "N 1.72 -0.99 -1.36", "N 0.00 1.99 -1.35", "N -1.72 -0.99 -1.36", "Ga 0.00 2.10 1.98", "Ga -1.83 -1.05 1.98", "Ga 1.82 -1.05 1.98", "N 0.01 0.00 -3.81"], "next_state_found": {"method": "HSE06", "higher_by_eV": {"HSE06": 0.12}, "net_spin_μB": 1, "structure": "One Mg lies 0.44 Å from a 4-fold site of Ga, with 3 N at 1.98 to 1.99 Å and 1 P at 2.43 Å. One P lies on a 4-fold site of N, with 3 Ga at 2.23 to 2.24 Å and 1 Mg at 2.43 Å. Those two atoms are 2.43 Å apart. Its largest moments, in μB, are 0.56 on P."}}, {"method": "HSE06", "charge": -1, "stable_for_fermi_levels_eV": [1.07, 3.2], "net_spin_μB": 0, "structure": "One Mg lies 0.50 Å from a 4-fold site of Ga, with 3 N at 2.02 Å and 1 P at 2.34 Å. One P lies on a 4-fold site of N, with 3 Ga at 2.19 Å and 1 Mg at 2.34 Å. Those two atoms are 2.34 Å apart.", "energy_eV": {"HSE06": 1491.678}, "of_which_Kumagai_Oba_correction_eV": 0.14, "nearest_atoms": ["Mg 0.00 0.00 -1.17", "P 0.00 0.00 1.17", "N -1.73 -1.00 -1.42", "N 0.00 2.00 -1.42", "N 1.74 -1.00 -1.42", "Ga -1.77 -1.02 1.99", "Ga 0.00 2.03 1.99", "Ga 1.76 -1.02 1.99", "N 0.01 0.00 -3.87"], "next_state_found": {"method": "HSE06", "higher_by_eV": {"HSE06": 0.13}, "net_spin_μB": 0, "structure": "One P lies on a 4-fold site of N, with 3 Ga at 2.19 to 2.20 Å and 1 Mg at 2.31 Å. One Mg lies 0.40 Å from a 4-fold site of Ga, with 3 N at 2.01 Å and 1 P at 2.31 Å. Those two atoms are 2.31 Å apart."}}], "search": {"charges_tried": [-3, -2, -1, 0, 1, 2, 3, 4, 5, 6, 7], "r2SCAN_relaxations_in_the_small_cell": 550, "r2SCAN_relaxations_in_the_main_cell": 56, "HSE06_relaxations": 23}, "host_crystal": {"lattice": "relaxed in r²SCAN", "primitive_cell_Å": ["3.1830 0.0000 0.0000", "-1.5915 2.7566 0.0000", "0.0000 0.0000 5.1833"], "atoms_Å": ["Ga 0.0000 1.8377 0.0001", "Ga 1.5915 0.9189 2.5917", "N 0.0000 1.8377 1.9530", "N 1.5915 0.9189 4.5447"], "static_permittivity_in_r2SCAN_xx_yy_zz": [9.6, 9.6, 10.6], "supercells": {"small": {"atoms": 72, "nearest_image_Å": 9.9}, "main": {"atoms": 156, "nearest_image_Å": 12.6, "matrix": [[3, -1, 1], [-2, -3, 2], [1, -2, -2]], "k_point": [0.23, 0.27, 0.25]}, "large": {"atoms": 312, "nearest_image_Å": 16.4}}}, "notes_on_the_results": {"notes_with_values_in_HSE06_unless_they_name_another_method": ["Mg_Ga–P_N(+5) has a charge correction of 4.0 eV, so its energy is less sure.", "Mg_Ga–P_N(+5) fits a point charge poorly, so its correction may be off by 0.2 eV, by a rough estimate.", "In r²SCAN, at some Fermi levels, the atoms of Mg_Ga–P_N are lower as another defect of charge +3, which isn't counted. There: One Ga lies 0.69 Å from a 4-fold site of N, with 1 N at 2.21 Å, 1 P at 2.23 Å, 1 Mg at 2.43 Å and 2 Ga at 2.58 Å. One Mg lies between the sites, with 4 N at 1.95 to 2.12 Å and 4 Ga at 2.43 to 2.65 Å. One P lies 0.31 Å from a 4-fold site of Ga, with 3 N at 1.70 to 1.71 Å and 1 Ga at 2.23 Å. A 4-fold site of Ga is empty, 1.40 Å from the Ga, 1.04 Å from the Mg and 3.42 Å from the P."]}, "run_times": ["search of many r²SCAN relaxations, four at a time, in the small cell, 14 runs (72 atoms): 684 to 1,490 s each on 16 vCPUs (AMD EPYC).", "r²SCAN relaxation, in the main cell, 62 runs: 49 to 274 s each on 8 vCPUs (AMD EPYC, Intel Xeon).", "HSE06 band edges, in the primitive cell (4 atoms): 11 s on 32 vCPUs (AMD EPYC).", "r²SCAN band edges, in the primitive cell, 2 runs (4 atoms): 6 to 9 s each on 32 vCPUs (AMD EPYC).", "HSE06 relaxation, in the main cell, 24 runs: 6 to 24 s each on one H100.", "r²SCAN relaxation, in the large cell: 58 s on 32 vCPUs (AMD EPYC).", "r²SCAN relaxation, in the large cell, 3 runs: 6 to 8 s each on one H100."]}